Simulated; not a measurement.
{"formula": "Sc2CuAu", "space_group": "P4/mmm", "property": "orbital make-up of the electronic states", "method": {"name": "r²SCAN, with Löwdin's projections of the states", "program": "our DFT code", "known_error": "In our tests on 61 crystals, our DFT code and VASP agreed within 0.05 eV on a centre and 1 point on a share nine times in ten, but another choice of orbitals often changes a share by 10 to 60% of itself, and typically moves a centre by 0.1 eV, or by 0.3 for an early metal's d and 0.7 for a metal's p."}, "notes": ["Our DFT code projects the states on free atoms' orbitals, made orthogonal by Löwdin's method, and our own script averages over energy, so counts and shares are approximate.", "A shell's centre is the mean energy of the middle 80% of its filled states, over all its element's atoms, and its marks are the means around their 10% and 90% points. Its count includes its share of the bonds, so a formally empty shell has one too.", "Energies are from the Fermi level, and states are counted down to −12 eV, or −17 for Sc 3d. A shell may have gaps between its marks, so its centre is a mean and needn't be a level. Weight in a distant band can pull a mark far out, and the centre too.", "Densities of states are of both spins, and are converged to about 5%, except beside narrow peaks and in dips. Those at the Fermi level are averaged over about 0.1 eV, so beside a steep edge they take in its tail.", "The rest of the states lies in shells that aren't named, such as most elements' outer s, or in no orbital, as between the atoms. Most metals' empty p shells aren't projected on, so their neighbours' counts and shares take in part of that weight.", "The d shell of Sc is wide enough to take in part of the neighbours' states, so its weight in the filled states and at the Fermi level can be too high.", "These states are calculated without spin–orbit coupling, which would split Au 5d."], "caution": "The crystal's structure or ground state is in some doubt; see the notes after the results.", "values": {"filled_shells": {"Sc 3d": {"electrons_per_atom": 1.9, "centre_eV": -2.11, "lower_mark_eV": -5.5, "upper_mark_eV": -0.2}, "Cu 3d": {"electrons_per_atom": 9.7, "centre_eV": -3.11, "lower_mark_eV": -3.5, "upper_mark_eV": -2.6}, "Au 5d": {"electrons_per_atom": 9.5, "centre_eV": -5.44, "lower_mark_eV": -6.0, "upper_mark_eV": -4.4}}, "states_at_the_fermi_level_per_eV_per_atom": 0.66, "mean_states_per_eV_per_atom_in_ranges_from_the_fermi_level": {"−1.5 to 0 eV": 0.58, "−0.3 to 0 eV": 0.65, "0 to 0.3 eV": 0.67, "0 to 1.5 eV": 1.01}, "shares_at_the_fermi_level_percent": {"Sc 3d": 63, "Cu 3d": 5, "Au 5d": 3, "the rest": 29}, "states_at_the_fermi_level_per_eV_per_atom_of_its_element": {"Sc 3d": 0.82, "Cu 3d": 0.14, "Au 5d": 0.075}}, "structure": {"cell": {"a": 4.678, "c": 3.34}, "sites": [["Sc", "2e", 0, 0.5, 0.5], ["Cu", "1a", 0, 0, 0], ["Au", "1c", 0.5, 0.5, 0]], "relaxed_in": "r²SCAN", "starting_structure": "a calculated one from the Open Quantum Materials Database"}, "ground_state": {"method": "r²SCAN", "program": "our DFT code", "energy_above_hull_meV_per_atom": 13, "magnetic_order": "none"}, "notes_on_the_results": {"notes": ["Within 1.5 eV of the Fermi level the density of states, per eV and atom and averaged over about 0.1 eV, is highest (1.87) at +0.80 eV. It stays above half of that from +0.58 to +0.93 eV. Within 1.5 eV of the Fermi level it is lowest (0.27) at the lower end of that range.", "The remaining notes are on the crystal's structure and ground state.", "Another structure of this formula, one from the Materials Project in space group Fm-3m, lies 5 meV per atom below the crystal."]}, "run_times": {"this_property": ["Our DFT code, r²SCAN single point with density of states (4 atoms, 704 k-points, 3,920-point k-mesh for the density of states): 30 s on 4 vCPUs (Intel Xeon)."]}}